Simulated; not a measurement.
{"formula": "FePd5Zn2", "space_group": "Pbam", "property": "Bader charges", "method": {"name": "r²SCAN, with Bader's analysis of the density", "program": "our DFT code", "known_error": "In our tests on over 100 crystals, our DFT code's and VASP's mean charges of an element differed by 0.01 e in the median, and by about 0.3 e at most, in perchlorates, where our DFT code's match a calculation with all the electrons."}, "notes": ["Sites are numbered by element in the order of the structure's list, and are given only where an element's atoms differ by 0.05 e or more.", "A Bader charge is not an oxidation state: in a salt it's usually smaller, and in an alloy it also counts how the atoms share the space.", "Our own script averages the atoms' charges, and gives any maximum of the density on a bond between two like atoms of a non-metal or metalloid to those atoms.", "Electrons between the atoms, as in an electride, count as an atom's unless the density has a maximum there.", "The remaining notes are on the crystal's structure and ground state.", "r²SCAN puts the magnetic metals Cr, Fe and Co too low in energy beside many of their compounds, so one that has been made can seem unstable, most of all where that element is among its competing phases.", "r²SCAN can give a metal moments that are too large, or that the real one lacks, and can choose the wrong order."], "caution": "The crystal's structure or ground state is in some doubt; see the notes after the results.", "values": {"mean_charges_e": {"Fe": 0.79, "Pd": -0.36, "Zn": 0.51}, "charges_of_unlike_sites_e": {"Pd1": -0.4, "Pd2": -0.31, "Pd3": -0.4}, "mean_basin_volumes_Å3": {"Fe": 10.4, "Pd": 16.3, "Zn": 11.1}}, "structure": {"cell": {"a": 5.321, "b": 10.197, "c": 4.213}, "sites": [["Fe", "2a", 0, 0, 0], ["Pd", "2c", 0, 0.5, 0], ["Pd", "4g", 0.1378, 0.2338, 0], ["Pd", "4h", 0.165, 0.8862, 0.5], ["Zn", "4h", 0.1558, 0.63, 0.5]], "relaxed_in": "r²SCAN", "starting_structure": "a calculated one from the Alexandria database"}, "ground_state": {"method": "r²SCAN", "program": "our DFT code", "energy_above_hull_meV_per_atom": 24, "magnetic_order": "antiferromagnetic", "kind_of_order_is_decided_in_this_method": false}, "notes_on_the_results": {"notes": ["The remaining notes are on the crystal's structure and ground state.", "The magnetic order is undecided, since the lowest states are too close to rank with confidence."]}, "run_times": {"this_property": ["Our DFT code, r²SCAN single point with Bader charges (32 atoms, 216 k-points, spin-polarised): 5.7 min on 16 vCPUs (Intel Xeon)."]}}